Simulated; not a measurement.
{"formula": "C18H33N3O5", "space_group": "P1", "property": "Bader charges", "method": {"name": "r²SCAN+rVV10, with Bader's analysis of the density", "program": "our DFT code", "known_error": "In our tests on over 100 crystals, our DFT code's and VASP's mean charges of an element differed by 0.01 e in the median, and by about 0.3 e at most, in perchlorates, where our DFT code's match a calculation with all the electrons."}, "notes": ["Sites are numbered by element in the order of the structure's list, and are given only where an element's atoms differ by 0.05 e or more.", "A Bader charge is not an oxidation state: in a salt it's usually smaller, and in an alloy it also counts how the atoms share the space.", "Our own script averages the atoms' charges, and gives any maximum of the density on a bond between two like atoms of a non-metal or metalloid to those atoms.", "The remaining notes are on the crystal's structure and ground state.", "In a crystal of molecules, the gap in r²SCAN+rVV10 was typically 35 to 45% narrower than by G₀W₀ in our tests."], "values": {"mean_charges_e": {"C": 0.33, "H": 0.07, "O": -1.05, "N": -0.96}, "charges_of_unlike_sites_e": {"C1": -0.02, "C2": 0.46, "C3": -0.01, "C4": 1.53, "C5": 0.02, "C6": 0.4, "C7": 0.02, "C8": -0.02, "C9": 0.05, "C10": -0.01, "C11": 1.53, "C12": 1.53, "C13": 0.48, "C14": -0.02, "C15": -0.02, "C16": 0.01, "C17": 0.03, "C18": 0.02, "H1": 0.53, "H2": 0.05, "H3": 0.03, "H4": -0.02, "H5": 0.01, "H6": 0.01, "H7": 0.05, "H8": 0.02, "H9": 0.0, "H10": 0.08, "H11": 0.0, "H12": 0.01, "H13": 0.03, "H14": -0.02, "H15": 0.0, "H16": 0.04, "H17": 0.02, "H18": 0.03, "H19": 0.54, "H20": 0.03, "H21": 0.05, "H22": 0.01, "H23": -0.02, "H24": -0.02, "H25": 0.0, "H26": 0.04, "H27": 0.05, "H28": 0.02, "H29": 0.02, "H30": 0.0, "H31": 0.0, "H32": 0.07, "H33": 0.51, "O1": -0.71, "O2": -0.71, "O3": -1.28, "O4": -1.27, "O5": -1.27, "N1": -1.33, "N2": -0.78, "N3": -0.78}, "mean_basin_volumes_Å3": {"C": 7.9, "H": 6.6, "O": 16.4, "N": 13.2}}, "structure": {"cell": {"a": 4.761, "b": 5.784, "c": 19.513, "alpha": 84.29, "beta": 88.26, "gamma": 67.5}, "sites": [["C", "1a", 0, 0, 0], ["C", "1a", 0.0049, 0.7529, 0.0347], ["C", "1a", 0.0847, 0.716, 0.1108], ["C", "1a", 0.0723, 0.4723, 0.1435], ["C", "1a", 0.1182, 0.1113, 0.5433], ["C", "1a", 0.1277, 0.3344, 0.4958], ["C", "1a", 0.1488, 0.1458, 0.6188], ["C", "1a", 0.2048, 0.2363, 0.3059], ["C", "1a", 0.2939, 0.451, 0.8221], ["C", "1a", 0.2958, 0.6536, 0.766], ["C", "1a", 0.306, 0.2467, 0.3777], ["C", "1a", 0.3754, 0.5131, 0.8908], ["C", "1a", 0.4409, 0.0351, 0.2674], ["C", "1a", 0.4619, 0.7737, 0.2926], ["C", "1a", 0.5261, 0.1925, 0.8074], ["C", "1a", 0.8844, 0.5799, 0.5157], ["C", "1a", 0.9044, 0.3901, 0.6385], ["C", "1a", 0.916, 0.613, 0.5914], ["H", "1a", -0.0266, 0.4988, 0.9329], ["H", "1a", -0.0118, 0.212, 0.3071], ["H", "1a", 0.0664, 0.4459, 0.8258], ["H", "1a", 0.1347, 0.6299, 0.5989], ["H", "1a", 0.1386, 0.9854, 0.6518], ["H", "1a", 0.1199, 0.836, 0.7745], ["H", "1a", 0.167, 0.4202, 0.2784], ["H", "1a", 0.2125, 0.0224, 0.0098], ["H", "1a", 0.2563, 0.6037, 0.7157], ["H", "1a", 0.3079, 0.7232, 0.1175], ["H", "1a", 0.2963, 0.9387, 0.5284], ["H", "1a", 0.2347, 0.7682, 0.2944], ["H", "1a", 0.3526, 0.3428, 0.4994], ["H", "1a", 0.3731, 0.1509, 0.6276], ["H", "1a", 0.4802, 0.1454, 0.7571], ["H", "1a", 0.5225, 0.0437, 0.8462], ["H", "1a", 0.5156, 0.6725, 0.765], ["H", "1a", 0.5589, 0.7217, 0.3446], ["H", "1a", 0.5432, 0.3251, 0.1587], ["H", "1a", 0.6624, 0.0505, 0.2711], ["H", "1a", 0.6033, 0.6367, 0.2587], ["H", "1a", 0.7545, 0.1953, 0.8065], ["H", "1a", 0.6609, 0.5736, 0.5067], ["H", "1a", 0.68, 0.3805, 0.6339], ["H", "1a", 0.74, 0.7885, 0.6053], ["H", "1a", 0.7876, 0.733, 0.0275], ["H", "1a", 0.8122, 0.1566, 0.0196], ["H", "1a", 0.8966, 0.7384, 0.4819], ["H", "1a", 0.9675, 0.0107, 0.9444], ["H", "1a", 0.9002, 0.0944, 0.535], ["H", "1a", 0.9304, 0.4149, 0.6924], ["H", "1a", 0.9161, 0.8686, 0.1364], ["H", "1a", 0.8817, 0.2969, 0.4116], ["O", "1a", 0.2425, 0.539, 0.0074], ["O", "1a", 0.359, 0.0678, 0.195], ["O", "1a", 0.5722, 0.2152, 0.3904], ["O", "1a", 0.6113, 0.5495, 0.8987], ["O", "1a", 0.8316, 0.4388, 0.1495], ["N", "1a", 0.0851, 0.3018, 0.4246], ["N", "1a", 0.1762, 0.5163, 0.9406], ["N", "1a", 0.3416, 0.3005, 0.1656]], "relaxed_in": "r²SCAN+rVV10", "starting_structure": "a measured one from the Crystallography Open Database"}, "ground_state": {"method": "r²SCAN+rVV10", "program": "our DFT code", "energy_above_hull_meV_per_atom": 161, "magnetic_order": "none"}, "notes_on_the_results": {"notes": ["The basins leave out 3% of the cell, where the density is under 0.001 electrons per bohr³.", "The remaining notes are on the crystal's structure and ground state.", "Its volume ends 7% smaller than in the measured structure from which it began. The calculation leaves out thermal and zero-point expansion."]}, "run_times": {"this_property": ["Our DFT code, r²SCAN+rVV10 single point with Bader charges (59 atoms, 84 k-points): 47 s on 16 vCPUs (AMD EPYC)."]}}